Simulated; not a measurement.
{"formula": "NiP2O7", "space_group": "P2_1", "property": "relaxed structure and formation energy", "method": {"name": "r²SCAN+U (U = 2.4 eV on Ni)", "program": "dft", "known_error": "On oxides and halides with a U in our tests, it missed measured formation enthalpies by 0.03 eV per atom and volumes by 1% on average. Its competing phases and elements may have used any of our builds. Put on one zero, their energies agreed within 0.13 meV per atom in nine of ten, but about one magnetic run in fifty ended in another state."}, "notes": ["A learned potential took the relaxation's first steps, and DFT finished it. No distortion of lower symmetry was looked for, except any that an order of spins or orbitals brings, so the crystal may be unstable against one.", "The hull is built from a list of measured and predicted phases of these elements, in the same method. Most of those were relaxed by a learned potential and then loosely by DFT, which in a few left the potential's cell as it was.", "The energies of the metals with a U, and of O₂, F₂ and Cl₂, each have a shift that is fitted to measured formation enthalpies.", "A label such as P1 counts that element's sites, in the structure's order.", "The formation energy is relative to Ni's fitted energy, black P (measured enthalpies usually start from red P or else from white P, which lies higher) and O₂'s fitted energy.", "In a compound of low-spin Fe, Co or Ni without moments, the gap in r²SCAN+U can be too wide as well as too narrow."], "caution": "Some of these results are doubtful; see the notes after them.", "values": {"formation_energy_eV_per_atom": -1.803, "energy_above_hull_meV_per_atom": 193, "band_gap_eV": 0.95, "gap_is_direct": false, "least_direct_gap_eV": 0.99, "density_g_per_cm3": 3.41, "volume_Å3_per_atom": 11.34, "magnetic_order": "none", "dimensions_of_bonding": 3, "is_polar": true, "nearest_neighbours_Å": {"P–O": 1.51, "Ni–O": 1.85}, "neighbours": {"Ni": "6 O (2 at 1.85, 1 at 1.86 and 3 at 1.87 Å) [NiO₆ octahedron, angles 81 to 97°]", "P1 and P2": "4 O at 1.51 to 1.59 Å", "O1, O2, O3, O4, O6 and O7": "1 P at 1.51 to 1.53 Å and 1 Ni at 1.85 to 1.87 Å (P–O–Ni 127 to 144°)", "O5": "2 P at 1.59 Å (125° apart)"}, "lowest_mixture_of_other_formulas": [{"formula": "NiP2O6", "space_group": "C2/c", "share_of_atoms": 0.9, "formation_energy_eV_per_atom": -2.218, "structure_is_from": "our own calculations"}, {"formula": "O2", "share_of_atoms": 0.1}], "energy_above_that_mixture_meV_per_atom": 193}, "structure": {"cell": {"a": 4.621, "b": 7.582, "c": 6.729, "beta": 105.83}, "sites": [["Ni", "2a", 0.2213, 0, 0.2282], ["P", "2a", 0.2255, 0.7323, 0.6005], ["P", "2a", 0.3892, 0.3213, 0.008], ["O", "2a", -0.0584, 0.6932, 0.6678], ["O", "2a", 0.1497, 0.4623, 0.9625], ["O", "2a", 0.1103, 0.8353, 0.4013], ["O", "2a", 0.2825, 0.1308, 0.0108], ["O", "2a", 0.4238, 0.8679, 0.7619], ["O", "2a", 0.4122, 0.5672, 0.5885], ["O", "2a", 0.4019, 0.8119, 0.1335]], "relaxed_in": "r²SCAN+U (U = 2.4 eV on Ni)", "before_relaxation": {"source": "a calculated one from the Alexandria database", "space_group": "P2_1", "cell": {"a": 5.008, "b": 8.536, "c": 6.968, "beta": 105.93}, "sites": [["Ni", "2a", 0.2113, 0, 0.2248], ["P", "2a", 0.2502, 0.732, 0.5944], ["P", "2a", 0.3747, 0.3181, 0.0175], ["O", "2a", 0.0189, 0.657, 0.6665], ["O", "2a", 0.138, 0.4365, 0.9906], ["O", "2a", 0.1495, 0.8267, 0.4068], ["O", "2a", 0.264, 0.1517, 0.0114], ["O", "2a", 0.4221, 0.8517, 0.7627], ["O", "2a", 0.4381, 0.593, 0.575], ["O", "2a", 0.469, 0.8485, 0.1371]]}}, "notes_on_the_results": {"notes": ["The crystal's relaxation moved far from the starting structure.", "Through its 6 O, Ni shares corners with 6 P. Through its 4 O, each P shares corners with 3 Ni and 1 P (P–O–P 125°).", "Another structure of this formula, one from the Materials Project in space group C2, lies 28 meV per atom above the crystal.", "This is the lowest state found from 19 collinear starts. With the two compared states relaxed and with the full k-points, this state lies 164 meV per Ni below parallel spins.", "Occupations of the d shells' natural orbitals, out of 1 for each spin, with U = 2.4 eV on Ni: Ni, 1.00 × 3, 0.52, 0.49 in both spins.", "The band gap is indirect, from the zone-boundary point k = (0, 0.5, 0.5) to a point near k = (0.24, 0, 0.2). The least direct gap lies at a point near k = (0.18, 0, 0.16). Here k is in the reciprocal axes of the conventional cell."]}, "run_times": {"relaxation_and_ground_state": ["The learned potential PET-OMat, first guess at the structure, which DFT may not use (20 atoms): 12 s on 4 vCPUs (Intel Xeon).", "r²SCAN+U single point (20 atoms, 36 k-points, spin-polarised): 35 s on 4 vCPUs (AMD EPYC).", "r²SCAN+U search for the lowest filling of the orbitals (20 atoms, 12 k-points, spin-polarised, light settings): 89 s on 4 vCPUs (AMD EPYC).", "r²SCAN+U single point, 2 runs (20 atoms): 20 s (72 k-points, light settings) and 31 s (36 k-points, spin-polarised) on 4 vCPUs (AMD EPYC).", "r²SCAN+U single point, 27 runs: from 12 s (20 atoms, 192 k-points) to 43 s (20 atoms, 120 k-points, spin-polarised, light settings) on 16 vCPUs, summing to 12 min.", "r²SCAN+U relaxation, 3 runs (20 atoms): from 10 s (90 k-points, 2 steps) to 54 s (72 k-points, spin-polarised, 12 steps) on 16 vCPUs (AMD EPYC), summing to 88 s.", "r²SCAN+U single point with band energies, 4 runs (20 atoms, 192 k-points): from 13 s (bands at 5 k-points) to 21 s (bands at 103 k-points) on 16 vCPUs (AMD EPYC), summing to 68 s.", "Together these used 4.1 vCPU-hours."]}}